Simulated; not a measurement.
{"material": "β-Al₁.₅Ga₀.₅O₃/β-Al₁.₂₅Ga₀.₇₅O₃ on β-Al₀.₇₅Ga₁.₂₅O₃(−201)", "family": "junctions of β-Ga₂O₃'s alloys", "design": {"substrate": "beta-Al0.75Ga1.25O3", "face": "-201", "first": "beta-Al1.5Ga0.5O3", "second": "beta-Al1.25Ga0.75O3"}, "junction": "β-Al₁.₅Ga₀.₅O₃/β-Al₁.₂₅Ga₀.₇₅O₃ on β-Al₀.₇₅Ga₁.₂₅O₃(−201)", "structure": "β-gallia", "substrate": "β-Al₀.₇₅Ga₁.₂₅O₃", "face": "(−201)", "method": {"program": "dft", "version": "0.2.0 for most permittivities and relaxations of superlattices", "settings": "PAW at 520 eV. Each layer is relaxed in r²SCAN as a strained bulk crystal. Its band edges are those of a dielectric-dependent hybrid, which is PBE0 with its share of exact exchange set once to the inverse of the layer's electronic permittivity in r²SCAN. r²SCAN adds the shifts from a finer k-mesh and from spin–orbit coupling. The potentials at the atoms of an r²SCAN superlattice line up the two layers, whose middles are held while the interfaces relax, and the barriers are the mean of its two interfaces'."}, "check_against_measurements": {"summary": "The barrier for electrons was compared with 10 measured junctions of β-(Al,Ga)₂O₃ on β-Ga₂O₃ (Bhuiyan et al., 2020, 2021 and 2023; Wakabayashi et al., 2018), each a valence offset from photoemission plus measured gaps, with up to 52% Al, which was rounded to eighths. Its mean error was 0.07 eV in a value and 0.12 eV in a change between two junctions, but nine of the ten come from one laboratory and are uncertain by 0.15 to 0.2 eV, and four are on (100), which isn't offered here since its calculated value depends by up to 0.2 eV on where the alloy's cell is cut. The barrier for holes, on which the type of alignment rests, failed its check, and the face's effect, alloys with In or more Al, other substrates and the gaps are unchecked.", "properties": {"barrier for electrons": {"bar": "met", "least_change_taken_as_resolved": "0.2 eV"}}, "failed": {"barrier for holes": "an error in a change of 0.133 eV, against a bar of 0.06 and 0.125 for predicting no change"}}, "warnings": "An alloy is one small ordered cell, the interfaces are undoped, and the atoms don't vibrate. Whether a layer could be grown, or would relax its strain, separate or take another structure, is untested.", "definitions": "The barrier for electrons is the second layer's conduction edge less the first's, and that for holes is the first's valence edge less the second's. Of the four methods, the last is the result, and the only one that the check against measurements speaks of. The substrate only sets the lattice in the plane. Strain is positive under tension, against a lattice that in an alloy is interpolated linearly between calculated ones.", "barriers_from_the_first_layer_into_the_second_eV": {"r²SCAN": {"electrons": -0.163, "holes": -0.033}, "HSE06": {"electrons": -0.147, "holes": -0.046}, "dielectric-dependent hybrid": {"electrons": -0.176, "holes": -0.106}, "that hybrid with spin–orbit coupling": {"electrons": -0.176, "holes": -0.106}}, "calculated_alignment": "straddling (type I)", "layers": [{"material": "β-Al₁.₅Ga₀.₅O₃", "is_an_ordered_model_of_an_alloy": true, "strains_along_the_cell_vectors_in_the_plane_percent": [1.43, 1.67], "principal_strains_in_the_plane_percent": [1.43, 1.67], "strain_along_the_growth_percent": -1.01, "mean_bonds_A": {"Al–O": 1.946, "Al–O in tetrahedra": 1.78, "Ga–O in tetrahedra": 1.846}, "electronic_permittivity_r2scan": 3.17, "share_of_exact_exchange": 0.315, "orbitals_of_the_edges_r2scan": {"valence": {"O 2p": 0.977, "Al 3p": 0.011}, "conduction": {"O 2s": 0.301, "O 2p": 0.081, "Al 3s": 0.272, "Al 3p": 0.014, "Ga 4s": 0.331}}, "gap_eV": {"r²SCAN": 4.312, "HSE06": 5.433, "dielectric-dependent hybrid": 6.859, "that hybrid with spin–orbit coupling": 6.859}, "structure_before_relaxing_A": {"symbols": ["O", "O", "O", "O", "O", "O", "O", "O", "O", "O", "O", "O", "Al", "Al", "Al", "Al", "Al", "Ga", "Al", "Ga"], "cell": [[14.530355, 0.0, 0.0], [0.0, 2.991, 0.0], [3.313194, 0.0, 4.533289]], "positions": [[3.232715, 0.0, 0.983724], [10.497892, 1.4955, 0.983724], [12.861749, 0.0, 0.997324], [5.596572, 1.4955, 0.997324], [8.085053, 0.0, 1.201322], [15.35023, 1.4955, 1.201322], [9.758497, 0.0, 3.331968], [2.493319, 1.4955, 3.331968], [4.9818, 0.0, 3.535966], [12.246978, 1.4955, 3.535966], [14.610835, 0.0, 3.549566], [7.345657, 1.4955, 3.549566], [4.9602, 0.0, 0.0272], [12.225378, 1.4955, 0.0272], [12.88335, 0.0, 4.50609], [5.618172, 1.4955, 4.50609], [14.498203, 0.0, 1.745316], [7.233026, 1.4955, 1.745316], [3.345347, 0.0, 2.787973], [10.610524, 1.4955, 2.787973]]}, "structure_after_relaxing_A": {"symbols": ["O", "O", "O", "O", "O", "O", "O", "O", "O", "O", "O", "O", "Al", "Al", "Al", "Al", "Al", "Ga", "Al", "Ga"], "cell": [[14.530355, 0.0, 0.0], [0.0, 2.991, 0.0], [3.39141, 0.0, 4.529193]], "positions": [[3.241822, -0.0, 1.018893], [10.574395, 1.4955, 0.944735], [12.953738, 0.0, 0.923368], [5.583313, 1.4955, 0.973707], [8.170483, 0.0, 1.1508], [15.35029, 1.4955, 1.213291], [9.751283, -0.0, 3.378393], [2.571476, 1.4955, 3.315902], [4.968028, -0.0, 3.605825], [12.338453, 1.4955, 3.555486], [14.679943, 0.0, 3.5103], [7.347371, 1.4955, 3.584458], [4.904323, -0.0, 0.032704], [12.262009, 1.4955, -0.016034], [13.017443, 0.0, 4.496489], [5.659757, 1.4955, 4.545227], [14.537829, 0.0, 1.712937], [7.259786, 1.4955, 1.7163], [3.383937, -0.0, 2.816256], [10.66198, 1.4955, 2.812893]]}}, {"material": "β-Al₁.₂₅Ga₀.₇₅O₃", "is_an_ordered_model_of_an_alloy": true, "strains_along_the_cell_vectors_in_the_plane_percent": [0.95, 1.12], "principal_strains_in_the_plane_percent": [0.95, 1.12], "strain_along_the_growth_percent": -0.71, "mean_bonds_A": {"Al–O": 1.942, "Al–O in tetrahedra": 1.789, "Ga–O in tetrahedra": 1.843}, "electronic_permittivity_r2scan": 3.26, "share_of_exact_exchange": 0.307, "orbitals_of_the_edges_r2scan": {"valence": {"O 2p": 0.978, "Al 3p": 0.007, "Ga 4p": 0.007}, "conduction": {"O 2s": 0.307, "O 2p": 0.063, "Al 3s": 0.243, "Ga 4s": 0.376, "Ga 4p": 0.006}}, "gap_eV": {"r²SCAN": 4.116, "HSE06": 5.239, "dielectric-dependent hybrid": 6.578, "that hybrid with spin–orbit coupling": 6.578}, "structure_before_relaxing_A": {"symbols": ["O", "O", "O", "O", "O", "O", "O", "O", "O", "O", "O", "O", "Al", "Al", "Al", "Al", "Al", "Ga", "Ga", "Ga"], "cell": [[14.530355, 0.0, 0.0], [0.0, 2.991, 0.0], [3.336202, 0.0, 4.565992]], "positions": [[3.237707, 0.0, 0.99082], [10.502885, 1.4955, 0.99082], [12.866811, 0.0, 1.004518], [5.601634, 1.4955, 1.004518], [8.09115, 0.0, 1.209988], [15.356327, 1.4955, 1.209988], [9.775408, 0.0, 3.356004], [2.51023, 1.4955, 3.356004], [4.999746, 0.0, 3.561474], [12.264924, 1.4955, 3.561474], [14.62885, 0.0, 3.575172], [7.363673, 1.4955, 3.575172], [4.960338, 0.0, 0.027396], [12.225516, 1.4955, 0.027396], [12.90622, 0.0, 4.538596], [5.641042, 1.4955, 4.538596], [14.507061, 0.0, 1.757907], [7.241884, 1.4955, 1.757907], [3.359496, 0.0, 2.808085], [10.624674, 1.4955, 2.808085]]}, "structure_after_relaxing_A": {"symbols": ["O", "O", "O", "O", "O", "O", "O", "O", "O", "O", "O", "O", "Al", "Al", "Al", "Al", "Al", "Ga", "Ga", "Ga"], "cell": [[14.530355, 0.0, 0.0], [0.0, 2.991, 0.0], [3.400135, 0.0, 4.561492]], "positions": [[3.249731, -0.0, 0.975117], [10.560641, 1.4955, 0.95568], [12.936346, -0.0, 0.956943], [5.588854, 1.4955, 0.971198], [8.166638, -0.0, 1.159987], [15.351067, 1.4955, 1.208008], [9.768862, 0.0, 3.393295], [2.50846, 1.4955, 3.375712], [5.050371, 0.0, 3.629187], [12.335211, 1.4955, 3.589908], [14.666368, -0.0, 3.541921], [7.382665, 1.4955, 3.599613], [4.925892, -0.0, 0.010716], [12.233141, 1.4955, 0.01435], [13.009988, -0.0, 4.526999], [5.695576, 1.4955, 4.581751], [14.534619, -0.0, 1.736166], [7.260431, 1.4955, 1.732517], [3.40831, 0.0, 2.832239], [10.671735, 1.4955, 2.823607]]}}], "superlattice": {"thicknesses_A": {"β-Al₁.₂₅Ga₀.₇₅O₃": 13.7, "β-Al₁.₅Ga₀.₅O₃": 13.6}, "atoms_held": [1, 4, 7, 10, 13, 16, 19, 22, 25, 28, 31, 34, 37, 40, 43, 46, 49, 52, 55, 58, 61, 64, 67, 70, 73, 76, 79, 82, 85, 88, 91, 94, 97, 100, 103, 106, 109, 112, 115, 118], "structure_before_relaxing_A": {"symbols": ["O", "O", "O", "O", "O", "O", "O", "O", "O", "O", "O", "O", "O", "O", "O", "O", "O", "O", "O", "O", "O", "O", "O", "O", "O", "O", "O", "O", "O", "O", "O", "O", "O", "O", "O", "O", "Al", "Al", "Al", "Al", "Al", "Al", "Al", "Al", "Al", "Al", "Al", "Al", "Al", "Al", "Al", "Ga", "Ga", "Ga", "Ga", "Ga", "Ga", "Ga", "Ga", "Ga", "O", "O", "O", "O", "O", "O", "O", "O", "O", "O", "O", "O", "O", "O", "O", "O", "O", "O", "O", "O", "O", "O", "O", "O", "O", "O", "O", "O", "O", "O", "O", "O", "O", "O", "O", "O", "Al", "Al", "Al", "Al", "Al", "Al", "Al", "Al", "Al", "Al", "Al", "Al", "Al", "Al", "Al", "Ga", "Ga", "Ga", "Al", "Al", "Al", "Ga", "Ga", "Ga"], "cell": [[14.530355, 0.0, 0.0], [0.0, 2.991, 0.0], [5.84428, 0.0, 27.272055]], "positions": [[3.249731, 0.0, 0.975117], [6.649866, 0.0, 5.536609], [10.050001, 0.0, 10.098101], [10.560641, 1.4955, 0.95568], [13.960776, 1.4955, 5.517172], [2.830556, 1.4955, 10.078664], [12.936346, 0.0, 0.956943], [1.806126, 0.0, 5.518435], [5.206261, 0.0, 10.079927], [5.588854, 1.4955, 0.971198], [8.988989, 1.4955, 5.53269], [12.389124, 1.4955, 10.094182], [8.166638, 0.0, 1.159987], [11.566773, 0.0, 5.721479], [14.966908, 0.0, 10.282971], [0.820712, 1.4955, 1.208008], [4.220847, 1.4955, 5.7695], [7.620982, 1.4955, 10.330992], [9.768862, 0.0, 3.393295], [13.168997, 0.0, 7.954787], [16.569132, 0.0, 12.516279], [2.50846, 1.4955, 3.375712], [5.908595, 1.4955, 7.937204], [9.30873, 1.4955, 12.498696], [5.050371, 0.0, 3.629187], [8.450506, 0.0, 8.190679], [11.850641, 0.0, 12.752171], [12.335211, 1.4955, 3.589908], [15.735346, 1.4955, 8.1514], [4.605126, 1.4955, 12.712892], [14.666368, 0.0, 3.541921], [3.536148, 0.0, 8.103413], [6.936283, 0.0, 12.664905], [7.382665, 1.4955, 3.599613], [10.7828, 1.4955, 8.161105], [14.182935, 1.4955, 12.722597], [4.925892, 0.0, 0.010716], [8.326027, 0.0, 4.572208], [11.726162, 0.0, 9.1337], [12.233141, 1.4955, 0.01435], [1.102921, 1.4955, 4.575842], [4.503056, 1.4955, 9.137334], [13.009988, 0.0, 4.526999], [16.410123, 0.0, 9.088491], [5.279903, 0.0, 13.649983], [5.695576, 1.4955, 4.581751], [9.095711, 1.4955, 9.143243], [12.495846, 1.4955, 13.704735], [14.534619, 0.0, 1.736166], [3.404399, 0.0, 6.297658], [6.804534, 0.0, 10.85915], [7.260431, 1.4955, 1.732517], [10.660566, 1.4955, 6.294009], [14.060701, 1.4955, 10.855501], [3.40831, 0.0, 2.832239], [6.808445, 0.0, 7.393731], [10.20858, 0.0, 11.955223], [10.671735, 1.4955, 2.823607], [14.07187, 1.4955, 7.385099], [2.94165, 1.4955, 11.946591], [13.442227, 0.0, 14.703369], [16.833637, 0.0, 19.232562], [5.694692, 0.0, 23.761755], [6.244445, 1.4955, 14.629211], [9.635855, 1.4955, 19.158404], [13.027265, 1.4955, 23.687597], [8.623788, 0.0, 14.607844], [12.015198, 0.0, 19.137037], [15.406608, 0.0, 23.66623], [15.783718, 1.4955, 14.658183], [4.644773, 1.4955, 19.187376], [8.036183, 1.4955, 23.716569], [3.840533, 0.0, 14.835276], [7.231943, 0.0, 19.364469], [10.623353, 0.0, 23.893662], [11.02034, 1.4955, 14.897767], [14.41175, 1.4955, 19.42696], [17.80316, 1.4955, 23.956153], [5.421333, 0.0, 17.062869], [8.812743, 0.0, 21.592062], [12.204153, 0.0, 26.121255], [12.771881, 1.4955, 17.000378], [16.163291, 1.4955, 21.529571], [19.554701, 1.4955, 26.058764], [15.168433, 0.0, 17.290301], [18.559843, 0.0, 21.819494], [7.420898, 0.0, 26.348687], [8.008503, 1.4955, 17.239962], [11.399913, 1.4955, 21.769155], [14.791323, 1.4955, 26.298348], [10.349993, 0.0, 17.194776], [13.741403, 0.0, 21.723969], [17.132813, 0.0, 26.253162], [17.547776, 1.4955, 17.268934], [6.408831, 1.4955, 21.798127], [9.800241, 1.4955, 26.32732], [15.104728, 0.0, 13.71718], [3.965783, 0.0, 18.246373], [7.357193, 0.0, 22.775566], [7.932059, 1.4955, 13.668442], [11.323469, 1.4955, 18.197635], [14.714879, 1.4955, 22.726828], [8.687493, 0.0, 18.180965], [12.078903, 0.0, 22.710158], [15.470313, 0.0, 27.239351], [15.860162, 1.4955, 18.229703], [19.251572, 1.4955, 22.758896], [2.268347, 1.4955, 0.016034], [10.207879, 0.0, 15.397413], [13.599289, 0.0, 19.926606], [16.990699, 0.0, 24.455799], [17.460191, 1.4955, 15.400776], [6.321246, 1.4955, 19.929969], [9.712656, 1.4955, 24.459162], [13.584342, 0.0, 16.500732], [16.975752, 0.0, 21.029925], [5.836807, 0.0, 25.559118], [6.33203, 1.4955, 16.497369], [9.72344, 1.4955, 21.026562], [13.11485, 1.4955, 25.555755]]}, "structure_after_relaxing_A": {"symbols": ["O", "O", "O", "O", "O", "O", "O", "O", "O", "O", "O", "O", "O", "O", "O", "O", "O", "O", "O", "O", "O", "O", "O", "O", "O", "O", "O", "O", "O", "O", "O", "O", "O", "O", "O", "O", "Al", "Al", "Al", "Al", "Al", "Al", "Al", "Al", "Al", "Al", "Al", "Al", "Al", "Al", "Al", "Ga", "Ga", "Ga", "Ga", "Ga", "Ga", "Ga", "Ga", "Ga", "O", "O", "O", "O", "O", "O", "O", "O", "O", "O", "O", "O", "O", "O", "O", "O", "O", "O", "O", "O", "O", "O", "O", "O", "O", "O", "O", "O", "O", "O", "O", "O", "O", "O", "O", "O", "Al", "Al", "Al", "Al", "Al", "Al", "Al", "Al", "Al", "Al", "Al", "Al", "Al", "Al", "Al", "Ga", "Ga", "Ga", "Al", "Al", "Al", "Ga", "Ga", "Ga"], "cell": [[14.530355, 0.0, 0.0], [0.0, 2.991, 0.0], [5.84428, 0.0, 27.272055]], "positions": [[3.230963, -0.0, 0.964045], [6.649866, 0.0, 5.536609], [10.053009, 0.0, 10.098571], [10.577605, 1.4955, 0.958404], [13.960776, 1.4955, 5.517172], [2.827854, 1.4955, 10.077826], [12.960778, 0.0, 0.942875], [1.806126, 0.0, 5.518435], [5.204911, -0.0, 10.076973], [5.578087, 1.4955, 0.975185], [8.988989, 1.4955, 5.53269], [12.388925, 1.4955, 10.098272], [8.167681, 0.0, 1.160354], [11.566773, 0.0, 5.721479], [14.96424, 0.0, 10.28943], [0.82558, 1.4955, 1.226091], [4.220847, 1.4955, 5.7695], [7.621319, 1.4955, 10.326348], [9.770585, 0.0, 3.393725], [13.168997, 0.0, 7.954787], [16.562735, -0.0, 12.518173], [2.510477, 1.4955, 3.378652], [5.908595, 1.4955, 7.937204], [9.316431, 1.4955, 12.491029], [5.046465, -0.0, 3.625299], [8.450506, 0.0, 8.190679], [11.862585, 0.0, 12.766661], [12.338625, 1.4955, 3.589441], [15.735346, 1.4955, 8.1514], [4.60101, 1.4955, 12.703797], [14.66699, 0.0, 3.547814], [3.536148, 0.0, 8.103413], [6.934726, -0.0, 12.653177], [7.381947, 1.4955, 3.598182], [10.7828, 1.4955, 8.161105], [14.180216, 1.4955, 12.739051], [4.907941, -0.0, 0.017338], [8.326027, 0.0, 4.572208], [11.726766, 0.0, 9.133708], [12.266916, 1.4955, 0.000784], [1.102921, 1.4955, 4.575842], [4.501675, 1.4955, 9.135125], [13.01184, 0.0, 4.528935], [16.410123, 0.0, 9.088491], [5.279785, -0.0, 13.636605], [5.691743, 1.4955, 4.578239], [9.095711, 1.4955, 9.143243], [12.507578, 1.4955, 13.723724], [14.546104, 0.0, 1.744282], [3.404399, 0.0, 6.297658], [6.804655, -0.0, 10.849259], [7.255155, 1.4955, 1.73105], [10.660566, 1.4955, 6.294009], [14.058667, 1.4955, 10.866155], [3.403297, -0.0, 2.821076], [6.808445, 0.0, 7.393731], [10.224011, 0.0, 11.955314], [10.674656, 1.4955, 2.825783], [14.07187, 1.4955, 7.385099], [2.933552, 1.4955, 11.945621], [13.46054, 0.0, 14.713316], [16.833637, 0.0, 19.232562], [5.69152, -0.0, 23.761826], [6.228163, 1.4955, 14.626292], [9.635855, 1.4955, 19.158404], [13.029826, 1.4955, 23.688384], [8.600322, -0.0, 14.622095], [12.015198, 0.0, 19.137037], [15.407761, 0.0, 23.669581], [15.795229, 1.4955, 14.653787], [4.644773, 1.4955, 19.187376], [8.036272, 1.4955, 23.712496], [3.840413, -0.0, 14.834374], [7.231943, 0.0, 19.364469], [10.625884, -0.0, 23.887059], [11.016554, 1.4955, 14.879157], [14.41175, 1.4955, 19.42696], [17.802471, 1.4955, 23.960257], [5.419913, -0.0, 17.062404], [8.812743, 0.0, 21.592062], [12.211711, 0.0, 26.119007], [12.771542, 1.4955, 16.998701], [16.163291, 1.4955, 21.529571], [19.547712, 1.4955, 26.065226], [15.171934, 0.0, 17.294103], [18.559843, 0.0, 21.819494], [7.410557, -0.0, 26.334874], [8.005205, 1.4955, 17.240673], [11.399913, 1.4955, 21.769155], [14.796606, 1.4955, 26.30725], [10.349899, -0.0, 17.188716], [13.741403, 0.0, 21.723969], [17.135846, 0.0, 26.265017], [17.548904, 1.4955, 17.270118], [6.408831, 1.4955, 21.798127], [9.804796, 1.4955, 26.310772], [15.124174, 0.0, 13.709639], [3.965783, 0.0, 18.246373], [7.356306, -0.0, 22.775725], [7.899622, 1.4955, 13.681645], [11.323469, 1.4955, 18.197635], [14.716233, 1.4955, 22.729034], [8.68579, -0.0, 18.178847], [12.078903, 0.0, 22.710158], [15.471666, 0.0, 27.252341], [15.863676, 1.4955, 18.233211], [19.251572, 1.4955, 22.758896], [2.257616, 1.4955, -0.002111], [10.197488, -0.0, 15.389116], [13.599289, 0.0, 19.926606], [16.99068, 0.0, 24.465726], [17.466413, 1.4955, 15.402098], [6.321246, 1.4955, 19.929969], [9.714724, 1.4955, 24.44845], [13.58942, 0.0, 16.510008], [16.975752, 0.0, 21.029925], [5.823561, -0.0, 25.559281], [6.329305, 1.4955, 16.495006], [9.72344, 1.4955, 21.026562], [13.123994, 1.4955, 25.556548]]}}, "run_times": ["r²SCAN relaxation of a strained layer in the DFT code, 2 runs (20 atoms): 27 to 47 s each on 16 vCPUs (AMD EPYC).", "r²SCAN bands and permittivity of a strained layer in the DFT code, 2 runs (20 atoms): 37 to 59 s each on 16 vCPUs (AMD EPYC).", "r²SCAN, HSE06, dielectric-dependent hybrid and spin–orbit levels of a strained layer in the DFT code, 2 runs (20 atoms): 63 to 91 s each on 16 vCPUs (AMD EPYC, Intel Xeon).", "r²SCAN relaxation of the superlattice (120 atoms): 43 s on 16 vCPUs (AMD EPYC)."]}